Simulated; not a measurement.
{"formula": "Hf2FeCoIr2Al2", "space_group": "P-4m2", "property": "orbital make-up of the electronic states", "method": {"name": "r²SCAN, with Löwdin's projections of the states", "program": "our DFT code", "known_error": "In our tests on 61 crystals, our DFT code and VASP agreed within 0.05 eV on a centre and 1 point on a share nine times in ten, but another choice of orbitals often changes a share by 10 to 60% of itself, and typically moves a centre by 0.1 eV, or by 0.3 for an early metal's d and 0.7 for a metal's p."}, "notes": ["Our DFT code projects the states on free atoms' orbitals, made orthogonal by Löwdin's method, and our own script averages over energy, so counts and shares are approximate.", "A shell's centre is the mean energy of the middle 80% of its filled states, over all its element's atoms, and its marks are the means around their 10% and 90% points. Its count includes its share of the bonds, so a formally empty shell has one too.", "Energies are from the Fermi level, and states are counted down to −12 eV, or −17 for Hf 5d and Al 3p. A shell may have gaps between its marks, so its centre is a mean and needn't be a level. Weight in a distant band can pull a mark far out, and the centre too.", "Densities of states are of both spins, and are converged to about 5%, except beside narrow peaks and in dips. Those at the Fermi level are averaged over about 0.1 eV, so beside a steep edge they take in its tail.", "The rest of the states lies in shells that aren't named, such as most elements' outer s, or in no orbital, as between the atoms. Most metals' empty p shells aren't projected on, so their neighbours' counts and shares take in part of that weight.", "These states are calculated without spin–orbit coupling, which would split Hf 5d and Ir 5d.", "The remaining notes are on the crystal's structure and ground state.", "r²SCAN puts the magnetic metals Cr, Fe and Co too low in energy beside many of their compounds, so one that has been made can seem unstable, most of all where that element is among its competing phases.", "r²SCAN can give a metal moments that are too large, or that the real one lacks, and can choose the wrong order."], "values": {"filled_shells": {"Hf 5d": {"electrons_per_atom": 3.1, "centre_eV": -3.37, "lower_mark_eV": -6.2, "upper_mark_eV": -1.2}, "Fe 3d": {"electrons_per_atom": 7.0, "centre_eV": -1.63, "lower_mark_eV": -3.5, "upper_mark_eV": -1.0}, "Co 3d": {"electrons_per_atom": 7.9, "centre_eV": -2.21, "lower_mark_eV": -4.1, "upper_mark_eV": -1.1}, "Ir 5d": {"electrons_per_atom": 8.0, "centre_eV": -3.67, "lower_mark_eV": -5.3, "upper_mark_eV": -1.8}, "Al 3p": {"electrons_per_atom": 2.4, "centre_eV": -3.87, "lower_mark_eV": -6.6, "upper_mark_eV": -1.2}}, "states_at_the_fermi_level_per_eV_per_atom": 0.13, "mean_states_per_eV_per_atom_in_ranges_from_the_fermi_level": {"−1.5 to 0 eV": 0.75, "−0.3 to 0 eV": 0.13, "0 to 0.3 eV": 0.14, "0 to 1.5 eV": 0.51}, "shares_at_the_fermi_level_percent": {"Hf 5d": 23, "Ir 5d": 19, "Al 3p": 19, "Co 3d": 17, "Fe 3d": 10, "the rest": 13}, "states_at_the_fermi_level_per_eV_per_atom_of_its_element": {"Hf 5d": 0.12, "Fe 3d": 0.1, "Co 3d": 0.18, "Ir 5d": 0.1, "Al 3p": 0.099}}, "structure": {"cell": {"a": 4.361, "c": 6.171}, "sites": [["Hf", "2g", 0, 0.5, 0.2498], ["Fe", "1a", 0, 0, 0], ["Co", "1c", 0.5, 0.5, 0.5], ["Ir", "1b", 0.5, 0.5, 0], ["Ir", "1d", 0, 0, 0.5], ["Al", "2g", 0, 0.5, 0.7498]], "relaxed_in": "r²SCAN", "starting_structure": "a calculated one from the Open Quantum Materials Database"}, "ground_state": {"method": "r²SCAN", "program": "our DFT code", "energy_above_hull_meV_per_atom": 30, "magnetic_order": "antiferromagnetic"}, "notes_on_the_results": {"notes": ["Within 1.5 eV of the Fermi level the density of states, per eV and atom and averaged over about 0.1 eV, is highest (1.81) at −1.30 eV. It stays above half of that from −2.53 to −0.93 eV, which reaches beyond those 1.5 eV. Within 1.5 eV of the Fermi level it is lowest (0.12) at −0.30 eV."]}, "run_times": {"this_property": ["Our DFT code, r²SCAN single point with density of states (16 atoms, 6×6×6 k-mesh, 11×11×11 k-mesh for the density of states, spin-polarised): 2.6 min on 16 vCPUs (AMD EPYC)."]}}